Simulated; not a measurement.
{"formula": "Sm2O2(CN2)", "space_group": "P-3m1", "property": "Bader charges", "method": {"name": "r²SCAN, with Bader's analysis of the density", "program": "our DFT code", "known_error": "In our tests on ten compounds of lanthanides with 4f in the core, our DFT code's charge on the lanthanide was 0.03 to 0.08 e higher than VASP's, and no other element's differed by more."}, "notes": ["A Bader charge is not an oxidation state: in a salt it's usually smaller, and in an alloy it also counts how the atoms share the space.", "Our own script averages the atoms' charges, and gives any maximum of the density on a bond between two like atoms of a non-metal or metalloid to those atoms.", "The remaining notes are on the crystal's structure and ground state.", "Sm is calculated as trivalent, with its 4f electrons held in the core, so their moment and levels are left out. Its PAW file is pslibrary's, regenerated with an added f projector that was set by agreement with VASP.", "The gap in r²SCAN is usually too narrow, but the 4f levels that are left out, above all Pr's and Tb's, can really lie inside a wide gap, and make the real one narrower still."], "structure": {"cell": {"a": 3.828, "c": 8.269}, "sites": [["Sm", "2d", "1/3", "2/3", 0.3207], ["C", "1a", 0, 0, 0], ["O", "2d", "1/3", "2/3", 0.6031], ["N", "2c", 0, 0, 0.1485]], "relaxed_in": "r²SCAN", "starting_structure": "a calculated one from the Materials Project"}, "values": {"mean_charges_e": {"Sm": 2.18, "C": 1.74, "O": -1.4, "N": -1.65}, "mean_basin_volumes_Å3": {"Sm": 16.0, "C": 7.9, "O": 14.1, "N": 18.5}}, "ground_state": {"method": "r²SCAN", "program": "our DFT code", "energy_above_hull_meV_per_atom": 0, "magnetic_order_without_4f_moments": "none"}, "run_times": {"this_property": ["Our DFT code, r²SCAN single point with Bader charges (7 atoms, 450 k-points): 9 s on 4 vCPUs (AMD EPYC)."]}}